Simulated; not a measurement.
{"formula": "K2PbF6", "space_group": "P-3m1", "property": "refractive index and optical absorption", "method": {"name": "r²SCAN by independent particles, moved to HSE06's gap, without excitons, local fields, phonons or spin–orbit coupling", "program": "dft", "known_error": "In our tests on 54 crystals with direct gaps over 1.2 eV, it missed the refractive index measured below the gap by 3% on average, while Abbe numbers were about a quarter too high, and absorption near the edge was often only half the measured."}, "notes": ["If p, d or f levels of Pb form a band edge, spin–orbit coupling mixes them, which can brighten a weak or forbidden transition, though not one that parity forbids, and can shrink the spread between polarisations.", "The onsets rest on HSE06's gap, which is too narrow in such halides, and leave out excitons, which lower a real edge and so take back part of that error. In our tests on five, that gap lay from 1.5 eV under the measured edge of absorption to 0.3 above it.", "The remaining notes are on the crystal's structure and ground state.", "The gap of a halide in r²SCAN is typically 25 to 35% too narrow, by our tests."], "structure": {"cell": {"a": 6.019, "c": 4.565}, "sites": [["K", "2d", "1/3", "2/3", 0.2906], ["Pb", "1a", 0, 0, 0], ["F", "6i", 0.1692, 0.8308, 0.7608]], "relaxed_in": "r²SCAN", "starting_structure": "a calculated one, made by putting other elements into a structure from the Materials Project or the Crystallography Open Database and relaxing it with the learned potential PET-OMat"}, "values": {"refractive_index_at_long_wavelengths": 1.51, "electronic_permittivity": 2.28, "refractive_index_at_589_nm": 1.53, "refractive_index_at_589_nm_by_polarisation": {"across c": 1.54, "along c": 1.5}, "birefringence_at_long_wavelengths": 0.032, "birefringence_at_589_nm": 0.034, "abbe_number": 51, "onset_of_direct_absorption_at_1_per_μm_eV": 5.75, "onset_above_band_gap_eV": 0.22, "onset_of_direct_absorption_at_10_per_μm_eV": 6.06, "direct_absorption_at_589_nm_per_μm": 0, "efficiency_of_an_ideal_solar_cell_0.5_μm_thick_by_direct_absorption_percent": 0.0}, "ground_state": {"method": "r²SCAN", "program": "dft", "energy_above_hull_meV_per_atom": 0, "magnetic_order": "none"}, "notes_on_the_results": {"notes": ["Every transition is moved up by 1.29 eV, which makes the least direct gap 5.55 eV, as in HSE06. The band gap in HSE06 is 5.52 eV, and without phonons nothing is absorbed between the two.", "The transition across r²SCAN's least direct gap, at Γ, is forbidden or nearly so: its Kane energy 2|p|²/m is under 0.01 eV. The first transition at that point whose mean Kane energy is 1 eV or more lies 0.43 eV higher.", "Some polarisation reaches 1 per μm at 5.72 eV, and at 5.86 eV all of them do, a spread of 0.13 eV. By axis, it is first reached at 5.86 eV across c and 5.72 eV along c.", "Up to 13 eV, the mean ε₂, smoothed by 0.1 eV, has peaks of 1.6 at 6.6 eV, 3.7 at 8.5 eV, 1.6 at 11.4 eV and 2.5 at 12.5 eV."]}, "run_times": {"this_property": ["HSE06 single point with band energies (9 atoms, 36 k-points, bands at 4 k-points): 11 s on 16 vCPUs (Intel Xeon).", "r²SCAN single point with independent-particle optics (9 atoms, 150 k-points, 67 bands, k·p interpolation between the k-points): 20 s on 4 vCPUs (Intel Xeon).", "r²SCAN single point with independent-particle optics (9 atoms, 150 k-points, 1 k-point for the optics, 18 empty bands): 8 s on 4 vCPUs (Intel Xeon).", "Together these used 4.8 vCPU-minutes."]}}